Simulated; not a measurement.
{"formula": "ScZrP", "space_group": "Pnma", "property": "electric field gradients and quadrupole couplings", "method": {"name": "r²SCAN", "program": "dft", "known_error": "In our tests on 74 crystals, none a known magnet or with a U, 83 quadrupole couplings lay typically 10% from the measured ones, but small ones can be far off, and in four salts with nearly degenerate d orbitals Fe's Mössbauer splittings were mostly 1.6 to 3 times too large."}, "notes": ["The gradients are for atoms at rest. Vzz is the tensor's principal value of largest size. A coupling is the size of eQVzz/h, for the isotope's tabulated quadrupole moment Q (Stone, IAEA, INDC(NDS)-0833, 2021).", "The gradients are those of the magnetic state, whose order, uneven filling of the orbitals or slight distortion can give a site a gradient or an asymmetry that the structure's symmetry forbids. Where it makes a site's atoms differ, the largest is given. An NQR line leaves out the hyperfine field of that order, which would split it."], "caution": "Some of these results are doubtful; see the notes after them.", "values": {"sites": {"Sc": {"Vzz_1e21_V_per_m2": -1.59, "asymmetry": 0.58, "Vzz_axis": "at 35° to its shortest bond (to P)", "isotope": "45Sc", "quadrupole_coupling_size_MHz": 8.47, "highest_NQR_line_MHz": 1.75}, "Zr": {"Vzz_1e21_V_per_m2": -3.02, "asymmetry": 0.68, "isotope": "91Zr", "quadrupole_coupling_size_MHz": 12.9, "highest_NQR_line_MHz": 3.59}, "P": {"Vzz_1e21_V_per_m2": 2.45, "asymmetry": 0.46}}}, "structure": {"cell": {"a": 6.913, "b": 3.779, "c": 8.385}, "sites": [["Sc", "4c", 0.1356, 0.25, 0.0582], ["Zr", "4c", 0.038, 0.25, 0.6641], ["P", "4c", 0.2505, 0.25, 0.3585]], "relaxed_in": "r²SCAN", "starting_structure": "a calculated one from the Alexandria database"}, "ground_state": {"method": "r²SCAN", "program": "dft", "energy_above_hull_meV_per_atom": 57, "magnetic_order": "ferromagnetic", "kind_of_order_is_decided_in_this_method": false}, "notes_on_the_results": {"notes": ["At Zr and P, a coarser mesh of k-points may change the gradient by up to a quarter, or by 0.04 × 10²¹ V/m² where it is small.", "The remaining notes are on the crystal's structure and ground state.", "Another structure of this formula, one from Alexandria in space group P-62m, lies 39 meV per atom below the crystal.", "The magnetic order is undecided, since the lowest states are too close to rank with confidence. DFT often gives a metal weak moments that the real one lacks, so this one's may not be real."]}, "run_times": {"this_property": ["r²SCAN single point with electric field gradients, 2 runs (12 atoms, spin-polarised): 22 s (396 k-points) and 79 s (910 k-points) on 16 vCPUs."]}}